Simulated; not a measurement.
{"formula": "Nb2Ir2InBi", "space_group": "I-42d", "property": "relaxed structure and formation energy", "method": {"name": "r²SCAN", "program": "dft", "known_error": "On alloys and other crystals with few anions or none in our tests, it missed measured formation enthalpies by 0.05 eV per atom and volumes by 1.5% on average. Its competing phases and elements may have used any of our builds. Put on one zero, their energies agreed within 0.13 meV per atom in nine of ten, but about one magnetic run in fifty ended in another state."}, "notes": ["A learned potential took the relaxation's first steps, and DFT finished it. No distortion of lower symmetry was looked for, except any that an order of spins or orbitals brings, so the crystal may be unstable against one.", "The values with spin–orbit coupling rest on a further run, with no atom moved. All the others leave it out. In our tests on four compounds of Pb, formation energies lay 0.12 eV per atom below measured enthalpies on average without the coupling, and 0.03 below with it.", "The hull is built from a list of measured and predicted phases of these elements, in the same method. Most of those were relaxed by a learned potential and then loosely by DFT, which in a few left the potential's cell as it was.", "In our tests the cohesive energies of 22 transition metals missed by 0.4 eV per atom on average, and a compound carries its elements' errors in proportion.", "Without spin–orbit coupling, which lowers free atoms of Tl, Pb, Bi and Po, the cohesive energy is too high.", "Our list of phases has no other structure of this formula, so none was compared.", "In an intermetallic compound, boride, carbide or silicide of a transition metal, the gap in r²SCAN can be too wide as well as too narrow."], "caution": "Some of these results are doubtful; see the notes after them.", "values": {"formation_energy_eV_per_atom": -0.402, "energy_above_hull_meV_per_atom": 21, "cohesive_energy_eV_per_atom": 5.7, "band_gap_eV": 0.62, "gap_is_direct": true, "least_direct_gap_eV": 0.62, "density_g_per_cm3": 12.09, "volume_Å3_per_atom": 20.47, "magnetic_order": "none", "formation_energy_with_spin_orbit_eV_per_atom": -0.372, "band_gap_with_spin_orbit_eV": 0.62, "least_direct_gap_with_spin_orbit_eV": 0.62, "dimensions_of_bonding": 3, "is_polar": false, "nearest_neighbours_Å": {"Nb–Ir": 2.67, "Ir–In": 2.71, "Ir–Bi": 2.72}, "neighbours": {"Nb": "4 Ir (2 at 2.67 and 2 at 2.76 Å), 3 In (1 at 3.07 and 2 at 3.13 Å) and 3 Bi (2 at 3.13 and 1 at 3.20 Å)", "Ir": "4 Nb (2 at 2.67 and 2 at 2.76 Å), 2 In at 2.71 Å and 2 Bi at 2.72 Å", "In": "4 Ir at 2.71 Å and 6 Nb (2 at 3.07 and 4 at 3.13 Å)", "Bi": "4 Ir at 2.72 Å and 6 Nb (4 at 3.13 and 2 at 3.20 Å)"}, "lowest_mixture_of_other_formulas": [{"formula": "NbIr", "space_group": "Cmcm", "share_of_atoms": 0.667, "formation_energy_eV_per_atom": -0.59}, {"formula": "InBi", "space_group": "F-43m", "share_of_atoms": 0.333, "formation_energy_eV_per_atom": -0.087, "structure_is_from": "the Materials Project"}], "energy_above_that_mixture_meV_per_atom": 21}, "structure": {"cell": {"a": 6.257, "c": 12.548}, "sites": [["Nb", "8c", 0, 0, 0.2448], ["Ir", "8d", 0.2481, 0.25, 0.125], ["In", "4a", 0, 0, 0], ["Bi", "4b", 0, 0, 0.5]], "relaxed_in": "r²SCAN", "before_relaxation": {"source": "a calculated one from the Open Quantum Materials Database", "space_group": "I-42d", "cell": {"a": 6.295, "c": 12.61}, "sites": [["Nb", "8c", 0, 0, 0.2453], ["Ir", "8d", 0.2478, 0.25, 0.125], ["In", "4a", 0, 0, 0], ["Bi", "4b", 0, 0, 0.5]]}}, "notes_on_the_results": {"notes": ["With a gap as narrow as this crystal's, r²SCAN can put the wrong valley lowest, as it does in Ge.", "The formation energy is relative to bcc Nb, fcc Ir, tetragonal In and rhombohedral Bi.", "The InBi in the mixture lies 63 meV per atom below a measured form, which is in space group P4/nmm (COD 9008957).", "No moments survive from a start with parallel spins.", "The band gap is direct, at Γ.", "Spin–orbit coupling changes the gap by at most a third, and on average narrows the direct gaps by under a third of the least one, so the bands are taken not to be inverted by it."]}, "run_times": {"relaxation_and_ground_state": ["The learned potential PET-MAD, first guess at the structure, which DFT may not use (12 atoms): 11 s on 4 vCPUs (Intel Xeon).", "r²SCAN single point, 4 runs (12 atoms): from 14 s (147 k-points) to 18 s (6×6×6 k-mesh) on 4 vCPUs (AMD EPYC), summing to 64 s.", "r²SCAN relaxation (12 atoms, 75 k-points, 7 steps): 23 s on 4 vCPUs (AMD EPYC).", "r²SCAN single point with band energies, 2 runs (12 atoms, 5×5×5 k-mesh): 22 s (bands at 6 k-points) and 32 s (bands at 61 k-points) on 4 vCPUs (AMD EPYC).", "r²SCAN+SOC single point with band energies, 2 runs (12 atoms, 75 k-points): 15 s (bands at 7 k-points) and 21 s (with a search for the band edges over many further k-points) on 16 vCPUs (AMD EPYC).", "Together these used 20 vCPU-minutes."]}}